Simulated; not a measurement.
{"formula": "La2Mg4NiRh", "space_group": "Amm2", "property": "relaxed structure and formation energy", "method": {"name": "r²SCAN", "program": "dft", "known_error": "On alloys and other crystals with few anions or none in our tests, it missed measured formation enthalpies by 0.05 eV per atom and volumes by 1.5% on average. Its competing phases and elements may have used any of our builds. Put on one zero, their energies agreed within 0.13 meV per atom in nine of ten, but about one magnetic run in fifty ended in another state."}, "notes": ["A learned potential took the relaxation's first steps, and DFT finished it. No distortion of lower symmetry was looked for, except any that an order of spins or orbitals brings, so the crystal may be unstable against one.", "The hull is built from a list of measured and predicted phases of these elements, in the same method. Most of those were relaxed by a learned potential and then loosely by DFT, which in a few left the potential's cell as it was.", "In our tests the cohesive energies of 22 transition metals missed by 0.4 eV per atom on average, and a compound carries its elements' errors in proportion.", "The states at the Fermi level are averaged over about 0.1 eV.", "A label such as La1 counts that element's sites, in the structure's order.", "Our list of phases has no other structure of this formula, so none was compared."], "structure": {"cell": {"a": 8.246, "b": 4.32, "c": 10.179}, "sites": [["La", "2a", 0, 0, 0], ["La", "2b", 0.5, 0, 0.1113], ["Mg", "4c", 0.1933, 0, 0.7138], ["Mg", "4c", 0.3023, 0, 0.3975], ["Ni", "2a", 0, 0, 0.2736], ["Rh", "2b", 0.5, 0, 0.846]], "relaxed_in": "r²SCAN", "before_relaxation": {"source": "a calculated one from the Open Quantum Materials Database", "space_group": "Amm2", "cell": {"a": 8.388, "b": 4.208, "c": 10.282}, "sites": [["La", "2a", 0, 0, 0], ["La", "2b", 0.5, 0, 0.1231], ["Mg", "4c", 0.1932, 0, 0.7163], ["Mg", "4c", 0.3037, 0, 0.4065], ["Ni", "2a", 0, 0, 0.2878], ["Rh", "2b", 0.5, 0, 0.8367]]}}, "values": {"formation_energy_eV_per_atom": -0.346, "energy_above_hull_meV_per_atom": 0, "cohesive_energy_eV_per_atom": 3.45, "band_gap_eV": 0.0, "states_at_fermi_level_per_eV_per_atom": 0.64, "unenhanced_sommerfeld_coefficient_mJ_per_K2_per_mol_of_atoms": 1.51, "density_g_per_cm3": 4.91, "volume_Å3_per_atom": 22.66, "magnetic_order": "none", "dimensions_of_bonding": 3, "is_polar": true, "nearest_neighbours_Å": {"La–Rh": 2.7, "Mg–Ni": 2.75, "Mg–Rh": 2.76, "La–Ni": 2.78}, "neighbours": {"La1": "3 Ni (1 at 2.78 and 2 at 3.16 Å) and 10 Mg (2 at 3.32 and 8 at 3.46 Å)", "La2": "3 Rh (1 at 2.70 and 2 at 3.22 Å) and 10 Mg (2 at 3.34, 4 at 3.47 and 4 at 3.49 Å)", "Mg1": "2 Ni at 2.75 Å, 1 Rh at 2.87 Å, 4 Mg (2 at 3.00, 1 at 3.19 and 1 at 3.34 Å) and 5 La (1 at 3.32, 2 at 3.46 and 2 at 3.49 Å)", "Mg2": "2 Rh at 2.76 Å, 1 Ni at 2.79 Å, 4 Mg (2 at 3.00, 1 at 3.26 and 1 at 3.34 Å) and 5 La (1 at 3.34, 2 at 3.46 and 2 at 3.47 Å)", "Ni": "6 Mg (4 at 2.75 and 2 at 2.79 Å) and 3 La (1 at 2.78 and 2 at 3.16 Å)", "Rh": "3 La (1 at 2.70 and 2 at 3.22 Å) and 6 Mg (4 at 2.76 and 2 at 2.87 Å)"}, "lowest_mixture_of_other_formulas": [{"formula": "LaMg2Ni", "space_group": "Cmcm", "share_of_atoms": 0.5, "formation_energy_eV_per_atom": -0.208, "structure_is_from": "the Materials Project"}, {"formula": "LaMg4Rh", "space_group": "Pmma", "share_of_atoms": 0.25, "formation_energy_eV_per_atom": -0.338, "structure_is_from": "Alexandria"}, {"formula": "LaMgRh", "space_group": "Pnma", "share_of_atoms": 0.25, "formation_energy_eV_per_atom": -0.62, "structure_is_from": "the Materials Project"}], "energy_above_that_mixture_meV_per_atom": -2}, "notes_on_the_results": {"notes": ["The formation energy is relative to double hcp La, hcp Mg, ferromagnetic fcc Ni and fcc Rh.", "No lower state came from starting with parallel spins."]}, "run_times": {"relaxation_and_ground_state": ["The learned potential PET-OMat, first guess at the structure, which DFT may not use (8 atoms): 8 s on 4 vCPUs (AMD EPYC).", "r²SCAN single point, 5 runs (8 atoms): from 15 s (240 k-points, light settings) to 38 s (240 k-points, spin-polarised, light settings) on 4 vCPUs (AMD EPYC), summing to 2.1 min.", "r²SCAN relaxation (8 atoms, 240 k-points, 11 steps): 25 s on 16 vCPUs (AMD EPYC).", "r²SCAN single point with band energies (8 atoms, 240 k-points, bands at 222 k-points): 14 s on 16 vCPUs (AMD EPYC).", "Together these used 20 vCPU-minutes."]}}